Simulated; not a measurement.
{"formula": "LiCu2F5", "space_group": "Cmcm", "property": "magnetic ground state among collinear orders", "method": {"name": "r²SCAN+U (U = 3 eV on Cu)", "program": "dft", "known_error": "It can choose the wrong order, or give one to a crystal that really has none, and on three antiferromagnets of divalent Cu in our tests, r²SCAN with a U made the strongest coupling 1.3 to 1.9 times the measured one. Its competing phases and elements may have used any of our builds. Put on one zero, their energies agreed within 0.13 meV per atom in nine of ten, but about one magnetic run in fifty ended in another state."}, "notes": ["The moments are spins alone, and a site's is that within a sphere whose radius is about 0.4 of its atom's shortest bond.", "A label such as F2 counts that element's sites, in the structure's order.", "In our tests on five chlorides and bromides, the gap in r²SCAN with a U was up to 1.5 eV too narrow. We have tested no fluoride, whose gap may be several eV too narrow."], "caution": "Some of these results are doubtful; see the notes after them.", "values": {"magnetic_order": "antiferromagnetic", "kind_of_order_is_decided_in_this_method": true, "net_moment_μB_per_formula_unit": 0.0, "site_moments_μB": {"Cu": [0.79, -0.79], "F2": [0.06, -0.06]}, "list_of_orders": [{"order": "the ground state's order (spins opposed in none of the Cu–Cu pairs at 3.06 Å, half at 3.35 Å, all at 3.50 Å and all at 3.84 Å)", "energy_meV_per_magnetic_atom": -15.3}, {"order": "spins opposed in all of the Cu–Cu pairs at 3.06 Å, half at 3.35 Å, all at 3.50 Å and all at 3.84 Å", "energy_meV_per_magnetic_atom": -15.2}, {"order": "spins opposed in none of the Cu–Cu pairs at 3.06 Å, half at 3.35 Å, none at 3.50 Å and all at 3.84 Å", "energy_meV_per_magnetic_atom": -13.0}, {"order": "spins opposed in all of the Cu–Cu pairs at 3.06 Å, half at 3.35 Å, none at 3.50 Å and all at 3.84 Å", "energy_meV_per_magnetic_atom": -12.8}, {"order": "parallel spins", "energy_meV_per_magnetic_atom": 0}]}, "structure": {"cell": {"a": 3.827, "b": 10.242, "c": 9.748}, "sites": [["Li", "4c", 0, 0.1968, 0.25], ["Cu", "8f", 0, 0.134, 0.5704], ["F", "4c", 0, 0.7843, 0.25], ["F", "8f", 0, 0.0719, 0.111], ["F", "8f", 0, 0.3329, 0.0729]], "relaxed_in": "r²SCAN+U (U = 3 eV on Cu)", "starting_structure": "a calculated one from the Materials Project"}, "ground_state": {"method": "r²SCAN+U", "program": "dft", "energy_above_hull_meV_per_atom": 46}, "notes_on_the_results": {"notes": ["By their coarse meshes of k-points, the list's energies can be several meV off.", "Learned potentials relaxed some other structures of this formula and put them higher, and DFT didn't calculate them, so one may still be lower.", "Spins are parallel out to 3.07 Å, and opposed in half of the Cu–Cu pairs at 3.34 Å and in all at 3.50 Å. The pairs that F bridges at over 140° are Cu–F–Cu at 3.83 Å (160°), all opposed.", "This is the lowest state found from 14 collinear starts. The list's distances and energies, per Cu, are from rougher runs with fewer k-points, on the structure relaxed from parallel spins. With the two compared states relaxed and with the full k-points, this state lies 17.2 meV per Cu below parallel spins. The list leaves out further states, from −3.8 up.", "The electrons with a U may settle in several states, and this is the lowest that a search found in this cell."]}}